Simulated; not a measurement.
{"formula": "Pd5PtAl2", "space_group": "Pbam", "property": "relaxed structure and formation energy", "method": {"name": "r²SCAN", "program": "dft", "known_error": "On alloys and other crystals with few anions or none in our tests, it missed measured formation enthalpies by 0.05 eV per atom and volumes by 1.5% on average. Its competing phases and elements may have used any of our builds. Put on one zero, their energies agreed within 0.13 meV per atom in nine of ten, but about one magnetic run in fifty ended in another state."}, "notes": ["A learned potential took the relaxation's first steps, and DFT finished it. No distortion of lower symmetry was looked for, except any that an order of spins or orbitals brings, so the crystal may be unstable against one.", "The values with spin–orbit coupling rest on a further run, with no atom moved. All the others leave it out.", "The hull is built from a list of measured and predicted phases of these elements, in the same method. Most of those were relaxed by a learned potential and then loosely by DFT, which in a few left the potential's cell as it was.", "In our tests the cohesive energies of 22 transition metals missed by 0.4 eV per atom on average, and a compound carries its elements' errors in proportion.", "The states at the Fermi level are averaged over about 0.1 eV.", "A label such as Pd1 counts that element's sites, in the structure's order.", "The formation energy is relative to fcc Pd (ferromagnetic in r²SCAN, unlike the real metal; the moments lower that metal by about 10 meV per Pd atom), fcc Pt and fcc Al.", "Our list of phases has no other structure of this formula, so none was compared."], "values": {"formation_energy_eV_per_atom": -0.624, "energy_above_hull_meV_per_atom": 50, "cohesive_energy_eV_per_atom": 4.79, "band_gap_eV": 0.0, "states_at_fermi_level_per_eV_per_atom": 0.75, "unenhanced_sommerfeld_coefficient_mJ_per_K2_per_mol_of_atoms": 1.77, "density_g_per_cm3": 11.15, "volume_Å3_per_atom": 14.54, "magnetic_order": "none", "formation_energy_with_spin_orbit_eV_per_atom": -0.618, "band_gap_with_spin_orbit_eV": 0.0, "states_at_fermi_level_with_spin_orbit_per_eV_per_atom": 0.71, "dimensions_of_bonding": 3, "is_polar": false, "nearest_neighbours_Å": {"Pt–Al": 2.71, "Pd–Pd": 2.73}, "neighbours": {"Pd1": "6 Pd (2 at 2.73 and 4 at 2.74 Å), 4 Al at 2.74 Å and 2 Pt at 2.74 Å [cuboctahedron]", "Pd2": "7 Pd (5 at 2.73 and 2 at 2.74 Å), 4 Al (2 at 2.74 and 2 at 2.75 Å) and 1 Pt at 2.75 Å [cuboctahedron]", "Pd3": "6 Pd (4 at 2.73 and 2 at 2.74 Å), 4 Al (1 at 2.73, 1 at 2.74 and 2 at 2.75 Å) and 2 Pt at 2.76 Å [cuboctahedron]", "Pt": "4 Al at 2.71 Å and 8 Pd (2 at 2.74, 2 at 2.75 and 4 at 2.76 Å) [cuboctahedron]", "Al": "2 Pt at 2.71 Å and 10 Pd (1 at 2.73, 5 at 2.74 and 4 at 2.75 Å) [cuboctahedron]"}, "shortest_distances_of_other_pairs_Å": {"Al–Al": 3.81, "Pt–Pt": 3.87}, "lowest_mixture_of_other_formulas": [{"formula": "Pd5Al", "space_group": "Pnma", "share_of_atoms": 0.438, "formation_energy_eV_per_atom": -0.463, "structure_is_from": "the Materials Project"}, {"formula": "PdPtAl", "space_group": "Pnma", "share_of_atoms": 0.375, "formation_energy_eV_per_atom": -0.899, "structure_is_from": "our own calculations"}, {"formula": "Pd13Al5", "space_group": "C2/m", "share_of_atoms": 0.188, "formation_energy_eV_per_atom": -0.714, "structure_is_by_analogy": true}], "energy_above_that_mixture_meV_per_atom": 50}, "structure": {"cell": {"a": 5.484, "b": 10.971, "c": 3.865}, "sites": [["Pd", "2a", 0, 0, 0], ["Pd", "4g", 0.0046, 0.2492, 0], ["Pd", "4h", 0.247, 0.8733, 0.5], ["Pt", "2c", 0, 0.5, 0], ["Al", "4h", 0.2455, 0.6229, 0.5]], "relaxed_in": "r²SCAN", "before_relaxation": {"source": "a calculated one from the Alexandria database", "space_group": "Pbam", "cell": {"a": 5.522, "b": 11.043, "c": 3.917}, "sites": [["Pd", "2a", 0, 0, 0], ["Pd", "4g", 0.0034, 0.2497, 0], ["Pd", "4h", 0.2471, 0.8738, 0.5], ["Pt", "2c", 0, 0.5, 0], ["Al", "4h", 0.2462, 0.6233, 0.5]]}}, "notes_on_the_results": {"notes": ["The relaxed crystal is itself among the listed phases, one from Alexandria.", "No lower state came from starting with parallel or opposed spins."]}, "run_times": {"relaxation_and_ground_state": ["The learned potential PET-MAD, first guess at the structure, which DFT may not use (16 atoms): 15 s on 4 vCPUs (AMD EPYC).", "r²SCAN single point, 5 runs (16 atoms): from 26 s (140 k-points, light settings) to 39 s (40 k-points, spin-polarised) on 4 vCPUs (Intel Xeon), summing to 2.8 min.", "r²SCAN single point, 18 runs: from 7 s (16 atoms, 140 k-points, spin-polarised, light settings) to 92 s (32 atoms, 84 k-points, spin-polarised, light settings) on 16 vCPUs, summing to 6.4 min.", "r²SCAN relaxation (16 atoms, 180 k-points, 5 steps): 9 s on 16 vCPUs (AMD EPYC).", "r²SCAN single point with band energies (16 atoms, 180 k-points, bands at 195 k-points): 27 s on 16 vCPUs (Intel Xeon).", "r²SCAN single point with density of states (16 atoms, 108 k-points, 864-point k-mesh for the density of states): 23 s on 16 vCPUs (Intel Xeon).", "r²SCAN+SOC single point with density of states (16 atoms, 108 k-points, 864-point k-mesh for the density of states): 93 s on 16 vCPUs (Intel Xeon).", "Together these used 2.6 vCPU-hours."]}}